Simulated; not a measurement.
{"formula": "Ce2PS", "space_group": "I4_1/amd", "property": "Bader charges", "method": {"name": "r²SCAN, with Bader's analysis of the density", "program": "our DFT code", "known_error": "In our tests on over 100 crystals, our DFT code's and VASP's mean charges of an element differed by 0.01 e in the median, and by about 0.3 e at most, in perchlorates, where our DFT code's match a calculation with all the electrons."}, "notes": ["A Bader charge is not an oxidation state: in a salt it's usually smaller, and in an alloy it also counts how the atoms share the space.", "Our own script averages the atoms' charges, and gives any maximum of the density on a bond between two like atoms of a non-metal or metalloid to those atoms.", "Electrons between the atoms, as in an electride, count as an atom's unless the density has a maximum there.", "The remaining notes are on the crystal's structure and ground state.", "r²SCAN leaves the 4f electron of trivalent Ce at the Fermi level, which can make an insulator a metal. A partly filled 4f shell has several states in r²SCAN, and a calculation can end in one that is up to 0.1 eV per atom above the lowest.", "r²SCAN can give a metal moments that are too large, or that the real one lacks, and can choose the wrong order."], "caution": "The crystal's structure or ground state is in some doubt; see the notes after the results.", "structure": {"origin_choice": 2, "cell": {"a": 5.879, "c": 11.773}, "sites": [["Ce", "8e", 0, 0.25, 0.1226], ["P", "4a", 0, 0.75, 0.125], ["S", "4b", 0, 0.25, 0.375]], "relaxed_in": "r²SCAN", "starting_structure": "a calculated one, made by putting other elements into a structure from the Materials Project or the Crystallography Open Database and relaxing it with the learned potential PET-OMat"}, "values": {"mean_charges_e": {"Ce": 1.63, "P": -1.8, "S": -1.46}, "mean_basin_volumes_Å3": {"Ce": 21.5, "P": 30.8, "S": 28.0}}, "ground_state": {"method": "r²SCAN", "program": "our DFT code", "energy_above_hull_meV_per_atom": 0, "magnetic_order": "antiferromagnetic", "kind_of_order_is_decided_in_this_method": false}, "notes_on_the_results": {"notes": ["The remaining notes are on the crystal's structure and ground state.", "The magnetic order is undecided, since the lowest states are too close to rank with confidence."]}, "run_times": {"this_property": ["Our DFT code, r²SCAN single point with Bader charges (8 atoms, 432 k-points, spin-polarised): 3.9 min on 4 vCPUs (Intel Xeon)."]}}